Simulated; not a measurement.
{"formula": "CsAgFeF6", "space_group": "Pnma", "property": "a calculation that gave no result", "of": {"calculation": "magnetocrystalline anisotropy", "settings": {"functional": "r2SCAN", "self-consistent": false}}, "method": {"name": "magnetocrystalline anisotropy, for the crystal as relaxed in r²SCAN+U (U = 2.5 eV on Fe)", "program": "dft"}, "notes": ["The remaining notes are on the crystal's structure and ground state.", "r²SCAN+U can choose the wrong magnetic order, or give one to a crystal that really has none."], "caution": "The crystal's structure or ground state is in some doubt; see the notes after the results.", "structure": {"cell": {"a": 7.301, "b": 7.607, "c": 10.575}, "sites": [["Cs", "4c", 0.0213, 0.25, 0.3753], ["Ag", "4c", 0.1926, 0.25, 0.7449], ["Fe", "4a", 0, 0, 0], ["F", "4c", 0.0676, 0.25, 0.0093], ["F", "4c", 0.4387, 0.25, 0.8388], ["F", "8d", 0.124, 0.5134, 0.8387], ["F", "8d", 0.2256, 0.555, 0.0836]], "relaxed_in": "r²SCAN+U (U = 2.5 eV on Fe)", "starting_structure": "a measured one from the Crystallography Open Database"}, "ground_state": {"method": "r²SCAN+U", "program": "dft", "energy_above_hull_meV_per_atom": 0, "magnetic_order": "antiferromagnetic"}, "notes_on_the_results": {"notes": ["The anisotropy is not settled, since the spins' response to spin–orbit coupling comes out unstable. An unstable response may be the method's fault, or the calculated collinear order may be no minimum.", "The remaining notes are on the crystal's structure and ground state.", "In its magnetic order, a distortion strains the crystal by up to 0.4% and shifts atoms by up to 0.08 Å, which is averaged out in the structure that is given.", "The crystal has moments on Ag, which has no U, and in our tests on such compounds the gap in r²SCAN+U was typically a third of HSE06's."]}, "run_times": {"this_calculation": ["r²SCAN single point with force-theorem magnetic anisotropy, stopped by an error, 3 runs (72 atoms, 12 k-points, spin-polarised): 20 to 33 min each on 16 vCPUs (AMD EPYC), summing to 72 min."]}}